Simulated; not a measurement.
{"formula": "AuInGeSe3", "space_group": "Cmcm", "property": "elastic stiffness", "method": {"name": "r²SCAN, from the stresses under small strains with the atoms relaxed, at 0 K", "program": "dft", "known_error": "In our tests of r²SCAN on semiconductors and insulators without moments, the bulk modulus was typically 6% from the measured one (167 crystals), and the shear modulus 4%, mostly too high (57)."}, "notes": ["The values leave out spin–orbit coupling."], "caution": "Some of these results are doubtful; see the notes after them.", "structure": {"cell": {"a": 3.937, "b": 13.901, "c": 10.596}, "sites": [["Au", "4c", 0, 0.3313, 0.25], ["In", "4a", 0, 0, 0], ["Ge", "4c", 0, 0.6867, 0.25], ["Se", "4c", 0, 0.0598, 0.25], ["Se", "8f", 0, 0.3641, 0.0218]], "relaxed_in": "r²SCAN", "starting_structure": "a calculated one from the Open Quantum Materials Database"}, "values": {"bulk_modulus_GPa": null, "shear_modulus_GPa": null, "young_modulus_GPa": null, "poisson_ratio": null, "elastically_stable": null, "elastic_constants_GPa": null, "density_g_per_cm3": 7.12}, "ground_state": {"method": "r²SCAN", "program": "dft", "energy_above_hull_meV_per_atom": 101, "magnetic_order": "none"}, "notes_on_the_results": {"notes": ["Two cells with opposite strains lie on average 0.13 meV per atom lower than they would if their stress were linear in the strain, so the stresses give no reliable elastic constants. That happens where the structure is a shallow saddle at 0 K, so that a small strain of either sign tips its atoms off their places.", "A linear fit to the stresses all the same gives, in GPa, C₁₁ = 79.3, C₁₂ = 28.7, C₁₃ = 32.2, C₂₂ = 53.6, C₂₃ = 28.3, C₃₃ = 132, C₄₄ = −0.1, C₅₅ = 24.8, C₆₆ = 20.7 (atoms relaxed under strains of about 1%, x along a and y in the plane of a and b). By those the crystal would be mechanically unstable, but such a fit can't show that it is. These numbers may be far off, and don't count as results.", "The remaining notes are on the crystal's structure and ground state.", "At its size, the gap in r²SCAN is typically 20 to 40% too narrow, by our tests, and can be under half the real one."]}, "run_times": {"this_property": ["r²SCAN relaxation in a fixed cell for the elastic constants, 7 runs (12 atoms, 180 k-points): from 14 s (3 steps) to 38 s (6 steps) on 16 vCPUs (AMD EPYC), summing to 3.5 min.", "r²SCAN single point for the elastic constants (12 atoms, 180 k-points): 20 s on 4 vCPUs (AMD EPYC).", "Together these used 57 vCPU-minutes."]}}